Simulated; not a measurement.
{"formula": "RbInMo2O8", "space_group": "P-3m1", "property": "large polarons", "method": {"name": "r²SCAN, by Fröhlich's model and Feynman's solution of it, from the band masses, the Born charges and the vibrations at Γ", "program": "dft", "known_error": "In our tests on six simple semiconductors and halides, the electrons' coupling lay within 20% of the value that follows from measurements in five (listed by Devreese, arXiv:cond-mat/0004497) and was half of it in CuCl (whose measured phonon we took from memory), and holes, edges of d or f bands and compounds of Pb, Bi or Po weren't tested."}, "notes": ["Spin–orbit coupling is left out. Where an edge is made of the levels of In, other than s levels, it can change that carrier's mass severalfold, and the other values change with the mass.", "Masses are in electron masses, at the polar phonons' energy from each band edge, and α is the Fröhlich coupling. The model leaves out short-range forces, which can trap a carrier whatever its α.", "The remaining notes are on the crystal's structure and ground state.", "A real form can lie above another if it is made at high pressure or temperature. DFT can also misrank two forms, as r²SCAN puts rutile above anatase, and hcp Co above bcc.", "In a wide-gap oxide of Ti, V, Nb, Ta, Mo or W, the gap in r²SCAN is typically 0 to 15% below the measured edge of absorption, by our tests."], "caution": "Some of these results are doubtful; see the notes after them.", "values": {"electron_frohlich_coupling": null, "electron_polaron_binding_meV": null, "electron_polaron_mass_m_e": null, "hole_frohlich_coupling": null, "hole_polaron_binding_meV": null, "hole_polaron_mass_m_e": null, "mean_longitudinal_polar_phonon_meV": null}, "structure": {"cell": {"a": 5.855, "c": 7.593}, "sites": [["Rb", "1a", 0, 0, 0], ["In", "1b", 0, 0, 0.5], ["Mo", "2d", "1/3", "2/3", 0.2559], ["O", "2d", "1/3", "2/3", 0.0294], ["O", "6i", 0.1667, 0.8333, 0.3292]], "relaxed_in": "r²SCAN", "starting_structure": "a calculated one from the Materials Project"}, "ground_state": {"method": "r²SCAN", "program": "dft", "energy_above_hull_meV_per_atom": 7, "magnetic_order": "none"}, "notes_on_the_results": {"notes": ["A vibration at Γ is too near zero to tell whether the crystal would distort. It lies at 16i cm⁻¹, and its kinetic energy is 100% O.", "ε∞ is 2.88. What follows is for the undistorted crystal, and leaves out any vibration that stays imaginary with the long wave's own field. By the others, 1/ε∞ − 1/ε₀, as a mean over directions, is 0.183. The longitudinal polar modes that screen most lie between 16 and 120 meV. One mean stands for them only roughly. Of all this, only ε∞ counts as a value.", "Electrons, at M: the conductivity mass is 3.6, and α uses ⟨√m⟩² = 4.7. Summed over the polar modes, α is 7.34, and with a mean phonon of 45 meV the length √(ħ/2mω) is 4.2 Å. The polaron is bound by 391 meV, and its mass is 340. With the band's anisotropy, the coupling is taken to add to the polaron's mass as α = 9.73 would in a round band. By direction and band, the masses run from about 1.8 to 37 or more, so one mass stands for them only roughly. The polaron's binding and mass are unsure, since so strongly coupled a carrier may well trap itself and hop, which a large polaron's model doesn't describe. None of these numbers for the electrons counts as a value, since the crystal may distort.", "Holes, at M: the conductivity mass is 3.1, and α uses ⟨√m⟩² = 3.7. Summed over the polar modes, α is 6.69, and with a mean phonon of 45 meV the length √(ħ/2mω) is 4.8 Å. The polaron is bound by 346 meV, and its mass is 89. With the band's anisotropy, the coupling is taken to add to the polaron's mass as α = 7.89 would in a round band. By direction and band, the masses run from about 2.0 to 18 or more, so one mass stands for them only roughly. The polaron's binding and mass are unsure, since so strongly coupled a carrier may well trap itself and hop, which a large polaron's model doesn't describe. None of these numbers for the holes counts as a value, since the crystal may distort, and since in r²SCAN another valley at Γ, or a flat stretch of the band, lies within 0.05 eV of their edge, and the model leaves that out.", "The remaining notes are on the crystal's structure and ground state.", "The crystal lies 7 meV per atom above another structure of this formula, a measured one (COD 1526668) in space group Pnma."]}, "run_times": {"this_property": ["r²SCAN DFPT Γ-point phonons, permittivity and Born charges with their ground state (12 atoms, 48 k-points, further k-points of its own for the field's response): 13 s on 16 vCPUs (AMD EPYC).", "r²SCAN single point with band energies (12 atoms, 48 k-points, bands at 98 k-points): 10 s on 16 vCPUs (Intel Xeon).", "r²SCAN single point with band energies, 3 runs (12 atoms, 48 k-points): from 7 s (bands at 8 k-points) to 8 s (bands at 9 k-points) on 4 vCPUs (Intel Xeon), summing to 23 s.", "Together these used 7.7 vCPU-minutes."]}}